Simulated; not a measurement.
{"formula": "Ba3Zn2", "space_group": "P4/mmm", "property": "relaxed structure and formation energy", "method": {"name": "r²SCAN", "program": "dft", "known_error": "On alloys and other crystals with few anions or none in our tests, it missed measured formation enthalpies by 0.05 eV per atom and volumes by 1.5% on average. Its competing phases and elements may have used any of our builds. Put on one zero, their energies agreed within 0.13 meV per atom in nine of ten, but about one magnetic run in fifty ended in another state."}, "notes": ["A learned potential took the relaxation's first steps, and DFT finished it. No distortion of lower symmetry was looked for, except any that an order of spins or orbitals brings, so the crystal may be unstable against one.", "The hull is built from a list of measured and predicted phases of these elements, in the same method. Most of those were relaxed by a learned potential and then loosely by DFT, which in a few left the potential's cell as it was.", "The states at the Fermi level are averaged over about 0.1 eV.", "A label such as Ba1 counts that element's sites, in the structure's order.", "The formation energy is relative to bcc Ba and hcp Zn.", "Our list of phases has no other structure of this formula, so none was compared."], "caution": "Some of these results are doubtful; see the notes after them.", "values": {"formation_energy_eV_per_atom": -0.13, "energy_above_hull_meV_per_atom": 36, "cohesive_energy_eV_per_atom": 1.94, "band_gap_eV": 0.0, "states_at_fermi_level_per_eV_per_atom": 0.84, "unenhanced_sommerfeld_coefficient_mJ_per_K2_per_mol_of_atoms": 1.98, "density_g_per_cm3": 4.52, "volume_Å3_per_atom": 39.87, "magnetic_order": "ferromagnetic", "kind_of_order_is_decided_in_this_method": false, "net_moment_μB_per_formula_unit": 0.03, "dimensions_of_bonding": 3, "is_polar": false, "nearest_neighbours_Å": {"Ba–Zn": 3.48, "Ba–Ba": 3.96}, "neighbours": {"Ba1": "8 Zn at 3.54 Å and 6 Ba (2 at 4.08 and 4 at 4.12 Å)", "Ba2": "12 Ba (4 at 4.12 and 8 at 4.72 Å) [distorted cuboctahedron]", "Ba3": "8 Zn (4 at 3.57 and 4 at 3.58 Å) and 6 Ba (1 at 3.96, 1 at 4.08 and 4 at 4.12 Å)", "Ba4": "4 Zn at 3.48 Å and 9 Ba (1 at 3.96, 4 at 4.12 and 4 at 4.72 Å)", "Zn1": "8 Ba (4 at 3.54 and 4 at 3.58 Å)", "Zn2": "8 Ba (4 at 3.48 and 4 at 3.57 Å) [cube]"}, "lowest_mixture_of_other_formulas": [{"formula": "Ba2Zn", "space_group": "I4/mmm", "share_of_atoms": 0.75, "formation_energy_eV_per_atom": -0.149, "structure_is_from": "the Materials Project"}, {"formula": "Ba2Zn3", "space_group": "Immm", "share_of_atoms": 0.25, "formation_energy_eV_per_atom": -0.215, "structure_is_from": "Alexandria"}], "energy_above_that_mixture_meV_per_atom": 36}, "structure": {"cell": {"a": 4.117, "c": 23.521}, "sites": [["Ba", "1a", 0, 0, 0], ["Ba", "1d", 0.5, 0.5, 0.5], ["Ba", "2g", 0, 0, 0.1736], ["Ba", "2g", 0, 0, 0.3421], ["Zn", "2h", 0.5, 0.5, 0.0853], ["Zn", "2h", 0.5, 0.5, 0.2613]], "relaxed_in": "r²SCAN", "before_relaxation": {"source": "a calculated one from the Alexandria database", "space_group": "P4/mmm", "cell": {"a": 4.15, "c": 23.254}, "sites": [["Ba", "1a", 0, 0, 0], ["Ba", "1d", 0.5, 0.5, 0.5], ["Ba", "2g", 0, 0, 0.1761], ["Ba", "2g", 0, 0, 0.3483], ["Zn", "2h", 0.5, 0.5, 0.0876], ["Zn", "2h", 0.5, 0.5, 0.2656]]}}, "notes_on_the_results": {"notes": ["The relaxed crystal is itself among the listed phases, one from Alexandria.", "The magnetic order is undecided, since a rougher run with opposed spins, which are slight within the atomic spheres, ended near or below parallel spins and wasn't followed up. DFT often gives a metal weak moments that the real one lacks, so this one's may not be real."]}, "run_times": {"relaxation_and_ground_state": ["The learned potential PET-MAD, first guess at the structure, which DFT may not use (10 atoms): 12 s on 4 vCPUs (AMD EPYC).", "r²SCAN single point, 7 runs (10 atoms): from 11 s (72 k-points, light settings) to 62 s (32 k-points, spin-polarised) on 4 vCPUs (AMD EPYC), summing to 4.0 min.", "r²SCAN single point, 3 runs (20 atoms, spin-polarised, light settings): from 12 s (49 k-points) to 18 s (72 k-points) on 16 vCPUs (AMD EPYC), summing to 45 s.", "r²SCAN relaxation, 3 runs (10 atoms): from 13 s (288 k-points, 3 steps) to 51 s (288 k-points, spin-polarised, 4 steps) on 16 vCPUs (AMD EPYC), summing to 98 s.", "r²SCAN single point with band energies (10 atoms, 288 k-points, bands at 75 k-points, spin-polarised): 31 s on 16 vCPUs (AMD EPYC).", "Together these used 63 vCPU-minutes."]}}